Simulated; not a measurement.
{"formula": "BaTi4O9", "space_group": "Pmmn", "property": "the electronic and static permittivities, Born charges and optical vibrations at Γ", "method": {"name": "the dielectric response, starting from the crystal as relaxed in RPBE", "program": "our DFT code", "run_in": "RPBE", "as_run": ["Our DFT code calculated the response to a field and the vibrations at Γ by perturbation theory in RPBE, for the relaxed crystal."], "by_quantity": ["birefringence: RPBE, of the electrons alone, at long wavelengths; in size", "refractive index: RPBE, of the electrons alone, at long wavelengths"], "in_general": "Perturbation theory gives the electronic permittivity and, except in most magnets, the Born charges. Where it can't take the ground state's functional, another stands in. Harmonic vibrations give the ions' part. Against measurements, r²SCAN's electronic permittivity was typically 5% off (HSE06's 2%), at worst 31% high or 66% low, and the top frequency 3%. Across 120 crystals, r²SCAN's static permittivity was typically 4% off below 20, and 21% above. Our DFT code gives the electrons' response and force constants. A repeat uses VASP. Our own scripts take slopes where runs give only forces or Berry phases, impose symmetry and sum rules, find the modes, and apply Gonze and Lee's formulas."}, "notes": ["Our DFT code calculated the response to a field and the vibrations at Γ by perturbation theory in RPBE, for the relaxed crystal."], "values": {"electronic_permittivity": 5.57, "static_permittivity": 92.7, "refractive_index": 2.359, "birefringence": 0.059, "lowest_optical_vibration_at_Γ_in_cm⁻¹": 31, "highest_vibration_at_Γ_without_the_longitudinal_shift_in_cm⁻¹": 830, "highest_vibration_at_Γ_with_the_longitudinal_shift_in_cm⁻¹": 887}, "structure": {"origin_choice": 2, "cell": {"a": 3.834, "b": 14.804, "c": 6.485}, "sites": [["Ba", "2a", 0.25, 0.25, 0.2205], ["Ti", "4e", 0.25, 0.5391, 0.6983], ["Ti", "4e", 0.25, 0.628, 0.2498], ["O", "2b", 0.25, 0.75, 0.1701], ["O", "4e", 0.25, 0.0112, 0.3434], ["O", "4e", 0.25, 0.0982, 0.761], ["O", "4e", 0.25, 0.5988, 0.9332], ["O", "4e", 0.25, 0.6501, 0.5397]], "relaxed_in": "RPBE", "starting_structure": "a calculated one from the Materials Project"}, "notes_on_the_results": {"notes": ["Electronic permittivity ε∞, with the ions held: 5.72 along a, 5.44 along b and 5.55 along c, with a mean of 5.57. Well below the gap and above the vibrations, the mean gives a refractive index of 2.359, and the birefringence is 0.059.", "Born charges in e, as means over directions, with their range over an element's sites: Ba +2.96, Ti +4.96 to +6.39, O −3.25 to −2.65.", "Static permittivity, with the ions free and the cell held: 145 along a, 55.9 along b and 76.7 along c, with a mean of 92.7. Of the 87.1 that the ions add to the mean, 25.0 comes from the vibration at 83 cm⁻¹ (kinetic energy 76% Ti and 24% O), 15.2 from that at 42 cm⁻¹ (68% Ba, 19% O and 13% Ti) and 12.8 from that at 42 cm⁻¹ (70% Ba, 17% O and 12% Ti). The polar vibrations' mean frequency, weighted by what each adds and taken over inverse squares, is 62 cm⁻¹.", "Optical vibrations at Γ, without the longitudinal shift, run from 31 to 830 cm⁻¹, and number 81. The lowest one's kinetic energy is 94% Ba, and the highest one's 88% O and 12% Ti. With the field that a long polar wave brings, the highest frequency in any direction is 887 cm⁻¹, and that vibration's kinetic energy is 79% O and 21% Ti."]}, "run_times": {"this_calculation": ["Our DFT code, RPBE DFPT Γ-point phonons, permittivity and Born charges with their ground state (28 atoms, 48 k-points, further k-points of its own for the field's response): 88 s on 16 vCPUs (AMD EPYC).", "Our DFT code, RPBE DFPT Γ-point phonons with their ground state (28 atoms, 160 k-points): 3.7 min on 16 vCPUs (AMD EPYC).", "Together these used 83 vCPU-minutes."]}}